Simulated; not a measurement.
{"formula": "Mg2Ag5Au5", "space_group": "C2/m", "property": "orbital make-up of the electronic states", "method": {"name": "r²SCAN, with Löwdin's projections of the states", "program": "our DFT code", "known_error": "In our tests on 61 crystals, our DFT code and VASP agreed within 0.05 eV on a centre and 1 point on a share nine times in ten, but another choice of orbitals often changes a share by 10 to 60% of itself, and typically moves a centre by 0.1 eV, or by 0.3 for an early metal's d and 0.7 for a metal's p."}, "notes": ["Our DFT code projects the states on free atoms' orbitals, made orthogonal by Löwdin's method, and our own script averages over energy, so counts and shares are approximate.", "A shell's centre is the mean energy of the middle 80% of its filled states, over all its element's atoms, and its marks are the means around their 10% and 90% points. Its count includes its share of the bonds, so a formally empty shell has one too.", "Energies are from the Fermi level, and states are counted down to −12 eV. A shell may have gaps between its marks, so its centre is a mean and needn't be a level. Weight in a distant band can pull a mark far out, and the centre too.", "Densities of states are of both spins, and are converged to about 5%, except beside narrow peaks and in dips. Those at the Fermi level are averaged over about 0.1 eV, so beside a steep edge they take in its tail.", "These states are calculated without spin–orbit coupling, which would split Au 5d."], "caution": "Some of these results are doubtful; see the notes after them.", "structure": {"cell": {"a": 12.353, "b": 4.137, "c": 9.188, "beta": 117.03}, "sites": [["Mg", "4i", 0.1565, 0, 0.4987], ["Ag", "2a", 0, 0, 0], ["Ag", "4i", 0.0849, 0, 0.7565], ["Ag", "4i", 0.2511, 0, 0.2468], ["Au", "2d", 0, 0.5, 0.5], ["Au", "4i", 0.3376, 0, -0.0001], ["Au", "4i", 0.404, 0, 0.7317]], "relaxed_in": "r²SCAN", "starting_structure": "a calculated one from the Alexandria database"}, "values": {"filled_shells": {"Ag 4d": {"electrons_per_atom": 9.9, "centre_eV": -4.83, "lower_mark_eV": -6.3, "upper_mark_eV": -3.3}, "Au 5d": {"electrons_per_atom": 9.8, "centre_eV": -4.56, "lower_mark_eV": -6.2, "upper_mark_eV": -3.0}}, "states_at_the_fermi_level_per_eV_per_atom": 0.25, "mean_states_per_eV_per_atom_in_ranges_from_the_fermi_level": {"−1.5 to 0 eV": 0.26, "−0.3 to 0 eV": 0.27, "0 to 0.3 eV": 0.25, "0 to 1.5 eV": 0.26}, "shares_at_the_fermi_level_percent": {"Au 5d": 10, "Ag 4d": 7, "the rest": 84}, "states_at_the_fermi_level_per_eV_per_atom_of_its_element": {"Ag 4d": 0.041, "Au 5d": 0.06}}, "ground_state": {"method": "r²SCAN", "program": "our DFT code", "energy_above_hull_meV_per_atom": 46, "magnetic_order": "none"}, "notes_on_the_results": {"notes": ["Within 1.5 eV of the Fermi level the density of states, per eV and atom and averaged over about 0.1 eV, is highest (0.28) at −0.60 eV. Within 1.5 eV of the Fermi level it is lowest (0.24) at the lower end of that range.", "The rest of the states lies in shells that aren't named, such as most elements' outer s, or in no orbital, as between the atoms. At the Fermi level it is so large that the named shells are a poor description. Most metals' empty p shells aren't projected on, so their neighbours' counts and shares take in part of that weight."]}, "run_times": {"this_property": ["Our DFT code, r²SCAN single point with density of states (12 atoms, 10×10×10 k-mesh, 18×18×18 k-mesh for the density of states): 8.0 min on 16 vCPUs (Intel Xeon)."]}}